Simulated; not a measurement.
{"formula": "GdRh3B2", "space_group": "P6/mmm", "property": "relaxed structure and formation energy", "method": {"name": "r²SCAN", "program": "dft", "known_error": "On alloys and other crystals with few anions or none in our tests, it missed measured formation enthalpies by 0.05 eV per atom and volumes by 1.5% on average. Its competing phases and elements may have used one too. Put on one zero, their energies agreed within 0.13 meV per atom in nine of ten, but about one magnetic run in fifty ended in another state."}, "notes": ["A learned potential took the relaxation's first steps, and DFT finished it. No distortion of lower symmetry was looked for, except any that an order of spins or orbitals brings, so the crystal may be unstable against one.", "The hull is built from a list of measured and predicted phases of these elements, in the same method. Most of those were relaxed by a learned potential and then loosely by DFT, which in a few left the potential's cell as it was.", "In our tests the cohesive energies of 22 transition metals missed by 0.4 eV per atom on average, and a compound carries its elements' errors in proportion.", "The states at the Fermi level are averaged over about 0.1 eV.", "The formation energy is relative to ferromagnetic hcp Gd, fcc Rh and α-rhombohedral B.", "Our list of phases has no other structure of this formula, so none was compared.", "r²SCAN can choose the wrong magnetic order in a metal."], "values": {"formation_energy_eV_per_atom": -0.749, "energy_above_hull_meV_per_atom": 2, "cohesive_energy_eV_per_atom": 6.2, "band_gap_eV": 0.0, "states_at_fermi_level_per_eV_per_atom": 0.5, "unenhanced_sommerfeld_coefficient_mJ_per_K2_per_mol_of_atoms": 1.19, "density_g_per_cm3": 10.26, "volume_Å3_per_atom": 13.15, "magnetic_order": "ferromagnetic", "kind_of_order_is_decided_in_this_method": true, "net_moment_μB_per_formula_unit": 7.28, "dimensions_of_bonding": 3, "is_polar": false, "nearest_neighbours_Å": {"Rh–B": 2.19, "Gd–Gd": 3.05}, "neighbours": {"Gd": "2 Gd at 3.05 Å, 12 Rh at 3.13 Å and 6 B at 3.15 Å", "Rh": "4 B at 2.19 Å, 6 Rh (4 at 2.73 and 2 at 3.05 Å) and 4 Gd at 3.13 Å", "B": "6 Rh at 2.19 Å and 3 Gd at 3.15 Å"}, "lowest_mixture_of_other_formulas": [{"formula": "Gd2Rh5B4", "space_group": "Fmmm", "share_of_atoms": 0.55, "formation_energy_eV_per_atom": -0.768, "structure_is_by_analogy": true}, {"formula": "Gd2Rh9B6", "space_group": "P6/mmm", "share_of_atoms": 0.283, "formation_energy_eV_per_atom": -0.691, "structure_is_by_analogy": true}, {"formula": "GdRh3B", "space_group": "Pm-3m", "share_of_atoms": 0.167, "formation_energy_eV_per_atom": -0.792, "structure_is_from": "the Materials Project"}], "energy_above_that_mixture_meV_per_atom": 2}, "measured": ["Measured at an unlisted temperature: a = 5.403 Å and c = 3.112 Å (Devare et al., Hyperfine Interactions, 1983; COD 1510706). The relaxed volume is 0.3% larger.", "The measured Curie temperature is 91 K, by low-field ac susceptibility (Malik et al., Journal of Magnetism and Magnetic Materials, 1983).", "Measured: saturation moment per atom 1.283 μB.", "Measured: volume 13.11 Å³/atom (diffraction)."], "structure": {"cell": {"a": 5.461, "c": 3.055}, "sites": [["Gd", "1a", 0, 0, 0], ["Rh", "3g", 0.5, 0, 0.5], ["B", "2c", "1/3", "2/3", 0]], "relaxed_in": "r²SCAN", "before_relaxation": {"source": "a measured one from the Crystallography Open Database", "space_group": "P6/mmm", "cell": {"a": 5.403, "c": 3.112}, "sites": [["Gd", "1a", 0, 0, 0], ["Rh", "3g", 0.5, 0, 0.5], ["B", "2c", "1/3", "2/3", 0]]}}, "notes_on_the_results": {"notes": ["The relaxed crystal is itself among the listed phases, one from the Materials Project, and the Materials Project or the COD lists a sample in its space group."]}, "run_times": {"relaxation_and_ground_state": ["r²SCAN single point, 7 runs (spin-polarised): from 7 s (6 atoms, 200 k-points) to 29 s (6 atoms, 1,600 k-points) on 4 vCPUs (AMD EPYC), summing to 2.0 min.", "r²SCAN single point, 6 runs (spin-polarised): from 14 s (12 atoms, 416 k-points, light settings) to 54 s (24 atoms, 256 k-points, light settings) on 16 vCPUs (AMD EPYC), summing to 2.5 min.", "r²SCAN relaxation (6 atoms, 588 k-points, spin-polarised, 5 steps): 18 s on 4 vCPUs (AMD EPYC).", "r²SCAN relaxation, 5 runs (spin-polarised): from 15 s (6 atoms, 1,600 k-points, 6 steps) to 72 s (12 atoms, 800 k-points, 10 steps) on 16 vCPUs (AMD EPYC), summing to 2.6 min.", "r²SCAN single point with band energies (6 atoms, 1,600 k-points, bands at 223 k-points, spin-polarised): 16 s on 16 vCPUs (AMD EPYC).", "Together these used 95 vCPU-minutes."]}}